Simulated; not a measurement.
{"formula": "Ba2GaSn4", "space_group": "P2_1/m", "property": "Bader charges", "method": {"name": "r²SCAN, with Bader's analysis of the density", "program": "our DFT code", "known_error": "In our tests on over 100 crystals, our DFT code's and VASP's mean charges of an element differed by 0.01 e in the median, and by about 0.3 e at most, in perchlorates, where our DFT code's match a calculation with all the electrons."}, "notes": ["Sites are numbered by element in the order of the structure's list, and are given only where an element's atoms differ by 0.05 e or more.", "A Bader charge is not an oxidation state: in a salt it's usually smaller, and in an alloy it also counts how the atoms share the space.", "Our own script averages the atoms' charges, and gives any maximum of the density on a bond between two like atoms of a non-metal or metalloid to those atoms.", "Electrons between the atoms, as in an electride, count as an atom's unless the density has a maximum there.", "The values leave out spin–orbit coupling.", "The remaining notes are on the crystal's structure and ground state.", "r²SCAN puts grey tin, the reference for Sn, about 0.1 eV per atom too far below white tin, the metal (against the real difference in Mehl et al., arXiv:2010.07168). So a metal's formation energy can be about 0.1 eV too high for each Sn atom, as our fit to measured intermetallics also finds, with a wide scatter. That changes its energy above the hull only where elemental Sn is a competing phase."], "structure": {"cell": {"a": 7.121, "b": 7.922, "c": 9.03, "beta": 108.36}, "sites": [["Ba", "2e", 0.2012, 0.25, 0.4202], ["Ba", "2e", 0.2052, 0.25, 0.932], ["Ga", "2e", 0.5942, 0.25, 0.773], ["Sn", "2e", 0.7948, 0.25, 0.083], ["Sn", "2e", 0.7974, 0.25, 0.5642], ["Sn", "4f", 0.4149, 0.5621, 0.7278]], "relaxed_in": "r²SCAN", "starting_structure": "a calculated one from the Alexandria database"}, "values": {"mean_charges_e": {"Ba": 1.26, "Ga": -0.22, "Sn": -0.58}, "charges_of_unlike_sites_e": {"Sn1": -0.69, "Sn2": -0.59, "Sn3": -0.52}, "mean_basin_volumes_Å3": {"Ba": 31.1, "Ga": 24.2, "Sn": 38.8}}, "ground_state": {"method": "r²SCAN", "program": "our DFT code", "energy_above_hull_meV_per_atom": 89, "magnetic_order": "none"}, "run_times": {"this_property": ["Our DFT code, r²SCAN single point with Bader charges (14 atoms, 192 k-points): 16 s on 16 vCPUs (AMD EPYC)."]}}